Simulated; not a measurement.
{"subject": "Diffusion of one Ru adatom on Ir(111)", "series": ["Adatoms on Ir(111), in which the adatom changes", "Ru adatoms on metals' close-packed faces, in which the substrate's metal changes"], "substrate": "The cell has Ir₆₄ and one adatom, in 10.84 × 10.84 Å at 60°, and is 22.1 Å high. It was cut from the fcc crystal (a = 3.834 Å in r²SCAN+rVV10), with close-packed rows along x, and its lowest 32 atoms are held. The clean slab was relaxed in each semilocal method, also from one random shake, which found nothing lower by over 0.02 eV. No other reconstruction was tried, whatever the real face does.", "method": {"r²SCAN+rVV10": "Plane-wave PAW in the DFT code, with a cutoff of 570 eV (the middle of a smooth one), 3 × 3 k-points centred on Γ, Gaussian smearing of 0.15 eV extrapolated to zero, and a dipole correction. Spin is collinear, with a free moment. Each site and saddle is converged to 0.03 eV/Å on DFT's own forces, and each saddle's DFT curvature along its path is negative or nearly zero, unless a doubt says otherwise. Forces had an SCF tolerance of 1e-6 eV an atom, which is looser than the default. Each energy had the default, and the program's search for lower electronic states.", "PBEsol": "Converged in the same way at its own lattice constant (-0.1%), with a cutoff of 420 eV. Its points began at r²SCAN+rVV10's, and it had no search of its own for other sites or paths.", "RPBE": "Converged in the same way at its own lattice constant (+1.4%), with a cutoff of 420 eV. Its points began at r²SCAN+rVV10's, and it had no search of its own for other sites or paths.", "search": "The learned potential PET-MAD-S v1.6.0 and then PET-OMat-S v1.0.0, corrected to this case's 13 r²SCAN+rVV10 points, proposed the structures. From 6 unlike places it found 2 sites and traced 2 paths between sites, and 4 exchanges with one surface atom, of which DFT followed the lowest if it came within about 0.6 eV of the hops. Every energy here is DFT's, but which sites a saddle joins, and the stability of each point in other directions, rest on that corrected potential. An exchange that DFT didn't follow can still end far below the adatom's lowest site.", "left_out": "The energies have no zero-point or thermal part, and no spin–orbit coupling. The cell is neutral, and the surface has no defects but those named."}, "known_errors": ["Against 87 measured barriers on flat faces, mostly of metals, r²SCAN+rVV10's median error is 26% (0.08 eV), more often too high than too low, which misses our mark of 20%. Between cases that share an adatom or a substrate and differ by over 0.1 eV, it has the right order in 169 of 186 pairs, with a mean error of 47% of the mean difference. The measurements have errors too, and those of different laboratories sometimes differ severalfold. On the 67 that all three have, the median errors are 25% in r²SCAN+rVV10, 26% in PBEsol and 19% in RPBE.", "Against 26 measured adsorption energies of metal atoms, nearly all on metals, r²SCAN+rVV10's median error is 26% (0.53 eV; always guessing the measured median gives 15%), and it binds too strongly in 21. That misses our mark of 10%.", "A harder search from other starts, begun on another potential, was made for 24 random cases of this sort. It changed none of 31 barriers by over 0.03 eV, and 2 more had a value in only one of the searches. Rearranged structures are only met by chance, and it met one over 0.1 eV below the usual search's lowest in 1 of those cases. In one its lowest site was 1.6 eV (20%) higher.", "In 15 random cases on flat metals, two more layers with a finer k-mesh and more vacuum changed barriers by a mean of 0.01 eV (2% of their mean size) and at most 0.03 eV, and adsorption energies by a mean of 0.04 eV (1% or less of their mean size) and at most 0.14 eV. In 1 case the larger cell gave no barrier. In one more the two cells' lowest sites were unlike structures, 2.8 eV apart.", "In 11 random cases on flat metals, a wider cell changed barriers by a mean of 0.01 eV (3% of their mean size) and at most 0.07 eV, and adsorption energies by a mean of 0.04 eV (1% of their mean size) and at most 0.11 eV. In one more the two cells' lowest sites were unlike structures, 1.1 eV apart."], "meanings": "An adsorption energy is from the clean slab and the free atom, and is negative where the atom binds. A barrier for hopping is the highest saddle on the lowest route that was found from the adatom's lowest site to a copy of it, less that site's energy. A structure counts as rearranged, and not as a site, if an atom of the slab has left its place, or if the adatom lies over 2 Å below where it would touch the slab from above (by covalent radii).", "energies_eV": {"barrier for hopping, in the easiest direction": {"r²SCAN+rVV10": 0.247, "PBEsol": 0.354, "RPBE": 0.278}, "adsorption energy": {"r²SCAN+rVV10": -4.949, "PBEsol": -5.672, "RPBE": -4.303}}, "agreement_between_methods": ["The barrier for hopping spans 0.107 eV among these 3 methods, or 37% of their mean size.", "The adsorption energy spans 1.369 eV among these 3 methods, or 28% of their mean size.", "They agree on the sign of each energy that more than one of them gives."], "rates_per_second": {"about": "At 25, 100, 250 and 400 °C, for crossing one copy of that saddle from the site that its barrier counts from, by transition-state theory with no tunnelling or recrossing. Every method takes r²SCAN+rVV10's prefactors, which treat the adatom alone, on a held slab, as a quantum harmonic oscillator. The prefactors haven't been checked against measurements, and an error of 0.1 eV in a barrier changes a rate 49-fold at 25 °C and 5.6-fold at 400 °C.", "hopping, in the easiest direction": {"prefactor": "2.3e12, 2.3e12, 2.3e12, 2.3e12 (from vibrations of 3.0, 3.0 and 5.8 THz at the site, and 3.8 and 5.9 THz across the saddle)", "r²SCAN+rVV10": "1.5e8, 1.0e9, 9.4e9, 3.2e10", "PBEsol": "2.3e6, 3.7e7, 8.8e8, 5.0e9", "RPBE": "4.5e7, 4.0e8, 4.7e9, 1.9e10", "fastest_over_slowest": "64, 28, 11, 6.3"}}, "routes_in_r²SCAN+rVV10": {"barrier for hopping, in the easiest direction": "Routes of this height span the whole plane. On the corrected potential one of them has 2 moves, of 1.6 and 1.6 Å, and advances by (-2.7, 0.0) Å."}, "sites_and_saddles_in_r²SCAN+rVV10": {"lowest site": {"place": "an hcp hollow (above an atom of the second layer)", "nearest_neighbours_A": "3 Ir at 2.47", "height_over_the_clean_slab's_outermost_atom_A": 1.89, "most_displaced_atom_of_the_slab": "Ir, by 0.10 Å", "adatom's_Bader_charge_e": 0.34, "adatom's_Hirshfeld_moment_muB": 2.31, "cell's_moment_muB": 3.02, "change_in_the_work_function_eV": -0.73, "atoms_around_the_adatom_A": "Ru 0.00 0.00 0.00; Ir -1.43 0.82 -1.83; Ir 1.43 0.82 -1.83; Ir 0.00 -1.65 -1.83; Ir -2.73 -1.58 -1.89; Ir 0.00 3.15 -1.89; Ir 2.73 -1.58 -1.89; Ir 0.00 0.00 -4.06"}, "saddle of the hop": {"energy_over_the_lowest_site_eV": 0.247, "place": "a bridge", "nearest_neighbours_A": "2 Ir at 2.41", "height_over_the_clean_slab's_outermost_atom_A": 1.95, "most_displaced_atom_of_the_slab": "Ir, by 0.11 Å", "adatom's_Bader_charge_e": 0.36, "adatom's_Hirshfeld_moment_muB": 2.45, "cell's_moment_muB": 3.15, "change_in_the_work_function_eV": -0.76, "adatom's_rough_share_of_the_motion_along_the_path": 0.96, "atoms_around_the_adatom_A": "Ru 0.00 0.00 0.00; Ir -0.70 1.28 -1.92; Ir 0.76 -1.25 -1.92; Ir -1.98 -1.14 -1.89; Ir 2.06 1.19 -1.89; Ir -3.38 1.20 -1.94; Ir -0.64 -3.53 -1.94; Ir 0.72 3.57 -1.95; Ir 3.45 -1.16 -1.95"}, "other site 1": {"energy_over_the_lowest_site_eV": 0.067, "place": "an fcc hollow (above no atom of the second layer)", "nearest_neighbours_A": "3 Ir at 2.48", "height_over_the_clean_slab's_outermost_atom_A": 1.94, "most_displaced_atom_of_the_slab": "Ir, by 0.09 Å", "adatom's_Bader_charge_e": 0.36, "adatom's_Hirshfeld_moment_muB": 2.42, "cell's_moment_muB": 3.37, "change_in_the_work_function_eV": -0.77, "atoms_around_the_adatom_A": "Ru 0.00 0.00 0.00; Ir 0.00 1.63 -1.87; Ir 1.41 -0.81 -1.87; Ir -1.41 -0.81 -1.87; Ir 2.73 1.58 -1.93; Ir -2.73 1.58 -1.93; Ir 0.00 -3.15 -1.93"}}, "clean_surface": {"work_function_eV": {"r²SCAN+rVV10": 5.57, "PBEsol": 5.57, "RPBE": 5.31}, "top_layer's_d_band_centre_from_the_Fermi_level_eV": {"r²SCAN+rVV10": {"Ir": -2.32}}}, "free_atom": {"moment_muB": {"r²SCAN+rVV10": 4.0, "PBEsol": 4.0, "RPBE": 4.0}}, "notes_on_the_results": {"doubts": ["The methods give the adatom unlike spins at its lowest site, with 2.3 μB in r²SCAN+rVV10, 0.7 μB in PBEsol and 1.6 μB in RPBE."]}, "run_times": ["r²SCAN+rVV10 relaxation of a bulk metal in the DFT code (1 atoms): 12 s on 8 vCPUs (AMD EPYC).", "r²SCAN+rVV10 relaxation of a clean slab (64 atoms): 551 s on 16 vCPUs (AMD EPYC).", "search for sites and paths on the learned potential PET-MAD-S v1.6.0 (65 atoms): 223 s on 8 vCPUs (AMD EPYC).", "r²SCAN+rVV10 single points that steer the search in the DFT code, 2 runs (65 atoms): 289 to 361 s each on 16 vCPUs (AMD EPYC).", "search for sites and paths on the learned potential PET-OMat-S v1.0.0, corrected to the DFT points so far, 2 runs (65 atoms): 74 to 170 s each on 8 vCPUs (AMD EPYC, Intel Xeon).", "r²SCAN+rVV10 points that settle a minimum, and its search for lower states, in the DFT code, 2 runs (65 atoms): 899 to 978 s each on 16 vCPUs (AMD EPYC).", "r²SCAN+rVV10 points that settle a saddle, and its search for lower states, in the DFT code (65 atoms): 1,112 s on 16 vCPUs (AMD EPYC).", "r²SCAN+rVV10 single point of a clean slab, with the search for lower states, in the DFT code (64 atoms): 474 s on 16 vCPUs (AMD EPYC).", "r²SCAN+rVV10 states of a free atom in the DFT code (1 atoms): 60 s on 8 vCPUs (AMD EPYC).", "r²SCAN+rVV10 single points for the adatom's vibrations in the DFT code, 2 runs (65 atoms): 969 to 1,014 s each on 16 vCPUs (AMD EPYC).", "PBEsol relaxation of a bulk metal in the DFT code (1 atoms): 8 s on 8 vCPUs (AMD EPYC).", "PBEsol relaxation of a clean slab, 2 runs (64 atoms): 17 to 185 s each on 16 vCPUs (AMD EPYC).", "PBEsol single point of a clean slab, with the search for lower states, in the DFT code (64 atoms): 175 s on 16 vCPUs (AMD EPYC).", "PBEsol states of a free atom in the DFT code (1 atoms): 14 s on 8 vCPUs (AMD EPYC).", "PBEsol points that settle a minimum, and its search for lower states, in the DFT code, 2 runs (65 atoms): 306 to 914 s each on 16 vCPUs (AMD EPYC).", "PBEsol points that settle a saddle, and its search for lower states, in the DFT code (65 atoms): 474 s on 16 vCPUs (AMD EPYC).", "RPBE relaxation of a bulk metal in the DFT code (1 atoms): 9 s on 8 vCPUs (AMD EPYC).", "RPBE relaxation of a clean slab, 2 runs (64 atoms): 16 to 190 s each on 16 vCPUs (AMD EPYC).", "RPBE single point of a clean slab, with the search for lower states, in the DFT code (64 atoms): 210 s on 16 vCPUs (AMD EPYC).", "RPBE states of a free atom in the DFT code (1 atoms): 16 s on 8 vCPUs (AMD EPYC).", "RPBE points that settle a minimum, and its search for lower states, in the DFT code, 2 runs (65 atoms): 349 to 480 s each on 16 vCPUs (AMD EPYC).", "RPBE points that settle a saddle, and its search for lower states, in the DFT code (65 atoms): 457 s on 16 vCPUs (AMD EPYC)."]}